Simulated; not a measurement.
{"formula": "Cs3AsTe3", "space_group": "C2/m", "property": "effective masses", "method": {"name": "r²SCAN+rVV10 without spin–orbit coupling or phonons, as the bare bands' conductivity masses, averaged over each edge's carriers at 300 K", "program": "The DFT code and BoltzTraP2 26.3.1", "known_error": "In our tests against HSE06 with spin–orbit coupling, r²SCAN's mean masses were 8% off for the electrons of 12 semiconductors and 13% off for the holes of nine, which were mostly too light."}, "notes": ["A carrier's mass is the harmonic mean over directions.", "The distance to the next band is the least at one k-point, among the states within 0.1 eV of the edge.", "Spin–orbit coupling on its heavy atoms can change the masses markedly.", "Coordinates of k are in the reciprocal axes of the conventional cell.", "The remaining notes are on the crystal's structure and ground state.", "The gap in r²SCAN+rVV10 is typically 20 to 30% too narrow, by our tests."], "caution": "The crystal's structure or ground state is in some doubt; see the notes after the results.", "structure": {"cell": {"a": 10.052, "b": 14.561, "c": 9.552, "beta": 95.25}, "sites": [["Cs", "4g", 0, 0.1769, 0], ["Cs", "4h", 0, 0.2247, 0.5], ["Cs", "4i", 0.3663, 0, 0.1416], ["As", "4i", 0.2044, 0, 0.6565], ["Te", "4i", 0.0453, 0, 0.2878], ["Te", "8j", 0.19, 0.3545, 0.2104]], "relaxed_in": "r²SCAN+rVV10", "starting_structure": "a calculated one from the Alexandria database"}, "values": {"electron_mass_mₑ": 2.1, "electron_masses_by_direction_mₑ": {"at 19° from [101]": 1.3, "at 21° from c": 2.3, "along b": 5.6}, "electron_density_of_states_mass_mₑ": 3.1, "effective_density_of_conduction_states_at_300_K_per_cm3": 1.4e+20, "conduction_bottom_at": "near k = (0.41, 0, 0.12)", "distance_to_the_next_conduction_band_eV": 0.51, "hole_mass_mₑ": 1.2, "hole_masses_by_direction_mₑ": {"at 18° from [101]": 0.61, "along b": 1.3, "at 15° from [10−1]": 24}, "hole_density_of_states_mass_mₑ": 2.6, "effective_density_of_valence_states_at_300_K_per_cm3": 1.1e+20, "valence_top_at": "zone-boundary point k = (0, 0, 0.5)", "distance_to_the_next_valence_band_eV": 0.2}, "ground_state": {"method": "r²SCAN+rVV10", "program": "dft", "energy_above_hull_meV_per_atom": 60, "magnetic_order": "none"}, "notes_on_the_results": {"notes": ["The remaining notes are on the crystal's structure and ground state.", "Another structure of this formula, one built by analogy with a form of Cs₃SnTe₃, in space group C2/c, lies 52 meV per atom below the crystal."]}, "run_times": {"this_property": ["r²SCAN+rVV10 single point with band energies, 5 runs (14 atoms, 18 k-points): from 15 s (bands at 30 k-points) to 95 s (bands at 320 k-points) on 16 vCPUs (Intel Xeon), summing to 4.3 min.", "r²SCAN+rVV10 single point with band energies (14 atoms, 18 k-points, bands at 1 k-point): 23 s on 4 vCPUs (Intel Xeon).", "BoltzTraP2, band interpolation and Boltzmann transport (14 atoms, 5 bands, 457 irreducible k-points): 4 s on 4 vCPUs (AMD EPYC).", "Together these used 71 vCPU-minutes."]}}